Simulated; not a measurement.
{"formula": "MgHf3Zn4", "space_group": "Pmmm", "property": "plasma frequency and Fermi velocity", "method": {"name": "r²SCAN", "program": "The DFT code and BoltzTraP2 26.3.1", "known_error": "In our tests on 28 metals, its plasma frequencies missed the measured ones by 13% in the median and were mostly too high, most of all in the magnets Fe and FeSn, at 1.7 and 2.6 times the measured."}, "notes": ["BoltzTraP2 interpolated the bands from 249 irreducible k-points. The sums over the Fermi surface are at 300 K, without spin–orbit coupling. The plasma frequency is Drude's, unscreened. All electrons are taken to have one mean free path λ, which isn't calculated. Correlations that make electrons heavier are left out."], "values": {"plasma_frequency_eV": 3.0, "rms_fermi_velocity_1e5_m_per_s": 3.26, "resistivity_times_mean_free_path_1e-16_ohm_m2": 20.1, "lowest_plasma_frequency_eV": 2.72, "highest_plasma_frequency_eV": 3.46, "resistivity_times_mean_free_path_along_best_axis_1e-16_ohm_m2": 16.6, "resistivity_times_mean_free_path_along_worst_axis_1e-16_ohm_m2": 23.8}, "structure": {"cell": {"a": 3.367, "b": 4.544, "c": 9.162}, "sites": [["Mg", "1a", 0, 0, 0], ["Hf", "1c", 0, 0, 0.5], ["Hf", "2r", 0, 0.5, 0.2483], ["Zn", "1f", 0.5, 0.5, 0], ["Zn", "1h", 0.5, 0.5, 0.5], ["Zn", "2s", 0.5, 0, 0.2463]], "relaxed_in": "r²SCAN", "starting_structure": "a calculated one from the Alexandria database"}, "ground_state": {"method": "r²SCAN", "program": "dft", "energy_above_hull_meV_per_atom": 39, "magnetic_order": "none"}, "notes_on_the_results": {"notes": ["The plasma frequency is 3.46 eV along a, 2.75 along c and 2.72 along b, with a root mean square of 3.00. On their own k-mesh, these sums have 0.57 states per eV and atom at the Fermi level.", "The resistivity times λ is 16.6 × 10⁻¹⁶ Ω m² along a, 21.4 along c and 23.8 along b, with a harmonic mean of 20.1."]}, "run_times": {"this_property": ["r²SCAN single point with band energies (8 atoms, 288 k-points, bands at 107 k-points): 27 s on 4 vCPUs (AMD EPYC).", "r²SCAN single point with band energies, 2 runs (8 atoms, 288 k-points): 9 s (bands at 249 k-points) and 12 s (bands at 320 k-points) on 16 vCPUs (Intel Xeon).", "BoltzTraP2, band interpolation and Boltzmann transport, 2 runs (8 atoms): 4 s (7 bands, 107 irreducible k-points) and 4 s (6 bands, 249 irreducible k-points) on 4 vCPUs (Intel Xeon).", "Together these used 7.9 vCPU-minutes."]}}